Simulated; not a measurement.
{"material": "amorphous Al₆₃Ge₂₀Si₁₇ oxide", "family": "silicate glasses and oxynitrides", "design": {"base": "Al", "second": "Si", "second_percent": 17, "third": "Ge", "third_percent": 20, "fourth": null, "fourth_percent": 0, "nitrogen": 0}, "nominal_atomic_percent": {"Al": 23.46, "Ge": 7.45, "O": 62.76, "Si": 6.33}, "method": "One cell of this glass, which learned potentials quenched from the melt and DFT then relaxed. One cell's values scatter about the glass's. Springs kept the hot anions from pairing. So fast a quench leaves more disorder than a real glass has, and the composition may really crystallise or unmix. VASP then calculated the cells in r²SCAN+rVV10 at one k-point, without spin. A cell counts as relaxed if no force is over 0.15 eV/Å. A learned potential proposes how the ions follow a strain or a field, and directions in which it slides are pinned. That can leave one cell's modulus a fifth too high. The moduli are Voigt's averages, an upper bound. Neighbours are counted within 1.32 times the cation's usual distance to its three nearest anions, and their means are over the cations. The mean bond length averages each kind of bond's median. The formation energy is from the elements' crystals and molecules, whose runs had their own cutoff and k-meshes, with no correction. The electrons' responses are plain r²SCAN's. The spectrum is of independent electrons on a finer mesh, with the empty bands raised by HSE06's shift. Tauc's line is fitted where α is 30,000 to 100,000 per cm, and no gap is given where it ends well below the cells' lowest transitions. The index is at 633 nm, from ε∞ in a finite field, with that spectrum's dispersion.", "check_against_measurements": {"summary": "Against measurements on dense films and bulk glasses of oxides and oxynitrides, this method's mean error, and its root-mean-square error in a change, were: density 1% low and 5% (45 cases); Young's modulus 18% low and 21% (29 cases); index 1% high and 3% (34 cases); dielectric constant κ 3% low and 37% (76 cases); Tauc gap 13% low and 23% (31 cases, and 1 with no value). Over amorphous materials of all sorts, they were 1% high and 2% for 50 bond lengths, and 1% high and 13% for 53 coordination numbers. No formation energy or thermal conductivity was compared.", "properties": {"density": {"bar": "met", "least_change_taken_as_resolved": "12%"}, "Young's modulus": {"bar": "missed, with an error in a change of 21% (23% among films), against a bar of 11% and 64% for predicting no change", "least_change_taken_as_resolved": "26%"}, "refractive index": {"bar": "missed, with an error in a change of 4.1% among films, against a bar of 3.5% and 19% for predicting no change", "least_change_taken_as_resolved": "7%"}, "dielectric constant κ": {"bar": "missed, with an error in a change of 37% (45% among films), against a bar of 15% and 90% for predicting no change", "least_change_taken_as_resolved": "57%"}, "Tauc gap": {"bar": "missed, with an error in a change of 23%, against a bar of 9% and 39% for predicting no change", "least_change_taken_as_resolved": "26%"}, "mean bond length": {"bar": "missed, with an error in a change of 2.7% among films, against a bar of 2% and 22% for predicting no change", "least_change_taken_as_resolved": "4%"}, "mean coordination number": {"bar": "missed, with an error in a change of 13% (15% among films), against a bar of 10% and 69% for predicting no change", "least_change_taken_as_resolved": "17%"}}}, "atoms_in_the_cell": {"Al": 24, "Ge": 8, "O": 64, "Si": 6}, "density_g_per_cm3": 3.1, "youngs_modulus_gpa": 83.242, "mean_coordination": 4.316, "mean_bond_length_angstrom": 1.766, "formation_energy_ev_per_atom": -2.794, "bulk_modulus_gpa": 61.544, "shear_modulus_gpa": 32.655, "failures": [], "structure_from_the_learned_potential": {"cubic_cell_side_angstrom": 10.913, "positions_angstrom": {"Al": [[4.939, 4.692, 5.473], [10.373, 2.477, 4.466], [8.421, 0.181, 10.353], [0.941, 5.225, 4.801], [4.844, 9.745, 1.21], [1.258, 6.364, 10.77], [3.406, 3.877, 1.117], [2.603, 3.315, 3.687], [2.052, 8.765, 2.751], [6.839, 8.021, 10.389], [8.855, 2.025, 7.667], [8.561, 2.09, 2.107], [0.369, 3.696, 1.429], [1.658, 0.386, 4.792], [0.722, 1.592, 7.31], [4.546, 6.606, 0.153], [2.979, 8.036, 9.002], [9.139, 3.281, 10.335], [2.389, 0.464, 9.64], [5.88, 3.52, 2.874], [2.99, 2.836, 6.727], [7.314, 10.183, 8.131], [0.88, 9.62, 8.177], [10.204, 10.508, 3.17]], "Ge": [[7.162, 2.212, 5.178], [10.454, 6.467, 2.495], [0.475, 6.522, 7.347], [1.183, 3.965, 9.463], [5.621, 1.561, 7.931], [8.521, 7.6, 8.183], [6.861, 0.23, 3.073], [2.138, 0.492, 1.884]], "O": [[0.588, 9.989, 6.462], [0.955, 3.388, 4.561], [6.075, 9.777, 2.481], [10.024, 9.226, 4.317], [3.914, 1.252, 9.228], [3.162, 9.922, 1.825], [10.126, 2.815, 2.405], [6.629, 0.584, 4.767], [2.839, 7.155, 10.533], [0.732, 10.357, 2.127], [2.142, 1.152, 0.309], [6.796, 7.113, 8.682], [0.546, 7.375, 5.647], [1.472, 7.817, 8.036], [5.121, 8.379, 0.107], [2.452, 9.694, 9.204], [4.884, 5.764, 4.095], [10.269, 9.096, 8.834], [7.255, 2.229, 6.915], [2.573, 1.222, 3.469], [1.708, 2.982, 8.084], [6.751, 1.944, 2.421], [7.161, 9.8, 9.899], [0.27, 7.812, 0.044], [8.609, 2.566, 4.299], [3.431, 7.706, 2.927], [8.636, 0.306, 2.661], [4.653, 2.714, 7.149], [3.97, 5.606, 1.544], [4.175, 3.37, 2.766], [0.392, 5.472, 1.224], [6.303, 1.866, 9.526], [2.355, 4.511, 10.63], [10.171, 2.007, 6.469], [8.609, 4.673, 0.238], [0.047, 3.192, 10.626], [9.254, 3.314, 8.66], [9.528, 9.998, 0.264], [4.326, 7.668, 8.012], [8.553, 0.537, 8.582], [6.079, 3.485, 4.692], [8.82, 6.698, 1.922], [0.025, 0.826, 4.235], [6.629, 6.572, 0.565], [5.444, 5.475, 6.927], [1.127, 5.138, 6.553], [5.079, 0.4, 0.525], [8.045, 8.927, 7.209], [1.933, 3.265, 1.98], [5.865, 10.852, 7.461], [8.675, 7.703, 10.041], [0.646, 5.617, 9.161], [4.64, 3.034, 0.256], [8.58, 1.78, 0.296], [3.391, 3.766, 5.332], [0.88, 0.539, 8.665], [9.613, 6.468, 7.508], [2.326, 5.362, 3.648], [2.115, 1.353, 6.213], [1.785, 9.527, 4.412], [10.381, 5.464, 3.892], [7.071, 4.579, 2.262], [4.894, 5.693, 9.603], [0.664, 7.737, 2.707]], "Si": [[3.67, 6.154, 3.13], [7.77, 5.613, 1.243], [0.398, 8.916, 5.226], [10.006, 8.685, 10.379], [4.958, 1.659, 10.479], [5.31, 6.402, 8.224]]}}, "structure_relaxed_by_dft": {"cubic_cell_side_angstrom": 10.905, "positions_angstrom": {"Al": [[4.934, 4.693, 5.455], [10.361, 2.471, 4.471], [8.44, 0.173, 10.348], [0.942, 5.216, 4.798], [4.833, 9.741, 1.197], [1.278, 6.338, 10.771], [3.398, 3.881, 1.119], [2.598, 3.298, 3.683], [2.028, 8.783, 2.724], [6.836, 8.023, 10.374], [8.848, 2.037, 7.657], [8.558, 2.075, 2.112], [0.363, 3.688, 1.437], [1.668, 0.383, 4.793], [0.715, 1.572, 7.302], [4.564, 6.598, 0.154], [2.988, 8.029, 9.001], [9.12, 3.272, 10.328], [2.399, 0.465, 9.625], [5.874, 3.503, 2.861], [2.971, 2.852, 6.716], [7.315, 10.186, 8.122], [0.888, 9.601, 8.177], [10.198, 10.496, 3.172]], "Ge": [[7.147, 2.213, 5.177], [10.437, 6.466, 2.499], [0.486, 6.506, 7.353], [1.164, 3.952, 9.458], [5.592, 1.56, 7.933], [8.53, 7.6, 8.182], [6.849, 0.218, 3.069], [2.138, 0.524, 1.877]], "O": [[0.602, 9.975, 6.464], [0.951, 3.386, 4.551], [6.074, 9.751, 2.459], [10.005, 9.226, 4.331], [3.929, 1.254, 9.221], [3.157, 9.939, 1.811], [10.117, 2.806, 2.408], [6.59, 0.587, 4.761], [2.85, 7.139, 10.522], [0.737, 10.361, 2.121], [2.145, 1.167, 0.291], [6.796, 7.117, 8.673], [0.554, 7.361, 5.651], [1.485, 7.808, 8.04], [5.114, 8.383, 0.09], [2.468, 9.687, 9.2], [4.861, 5.793, 4.105], [10.265, 9.063, 8.83], [7.246, 2.229, 6.917], [2.58, 1.233, 3.476], [1.696, 2.968, 8.079], [6.748, 1.939, 2.42], [7.177, 9.793, 9.892], [0.289, 7.789, 0.049], [8.599, 2.551, 4.29], [3.402, 7.715, 2.893], [8.628, 0.296, 2.665], [4.635, 2.712, 7.132], [3.963, 5.606, 1.541], [4.168, 3.373, 2.763], [0.392, 5.462, 1.236], [6.306, 1.899, 9.518], [2.339, 4.513, 10.627], [10.161, 2.002, 6.456], [8.579, 4.658, 0.243], [0.033, 3.189, 10.631], [9.275, 3.318, 8.653], [9.535, 9.978, 0.272], [4.327, 7.652, 8.006], [8.556, 0.546, 8.577], [6.07, 3.491, 4.677], [8.802, 6.695, 1.917], [0.035, 0.826, 4.227], [6.609, 6.577, 0.56], [5.439, 5.452, 6.921], [1.149, 5.122, 6.551], [5.092, 0.413, 0.532], [8.056, 8.929, 7.205], [1.929, 3.245, 1.973], [5.854, 10.838, 7.469], [8.671, 7.683, 10.047], [0.646, 5.614, 9.152], [4.64, 3.05, 0.261], [8.578, 1.768, 0.298], [3.384, 3.767, 5.313], [0.879, 0.526, 8.663], [9.608, 6.451, 7.5], [2.311, 5.362, 3.633], [2.111, 1.358, 6.209], [1.777, 9.523, 4.397], [10.365, 5.461, 3.9], [7.035, 4.593, 2.263], [4.906, 5.678, 9.597], [0.634, 7.756, 2.713]], "Si": [[3.655, 6.165, 3.121], [7.746, 5.613, 1.242], [0.4, 8.901, 5.222], [10.009, 8.657, 10.383], [4.97, 1.675, 10.478], [5.317, 6.388, 8.214]]}}, "run_times": ["melt and quench on the learned potential PET-MAD-S 1.6 (with VASP's single points, to correct its pressure), 6 runs (102 atoms): 2,890 to 13,043 s each on 4 vCPUs (AMD EPYC, Intel Xeon).", "r²SCAN+rVV10 relaxation in VASP, 6 runs (102 atoms): 389 to 1,115 s each on 16 vCPUs (AMD EPYC, Intel Xeon).", "r²SCAN response to a field in VASP, 4 runs (102 atoms): 1,185 to 2,141 s each on 16 vCPUs (AMD EPYC).", "r²SCAN+rVV10 force constants in VASP, 4 runs (102 atoms): 765 to 1,463 s each on 16 vCPUs (AMD EPYC, Intel Xeon).", "r²SCAN+rVV10 elastic constants in VASP, 6 runs (102 atoms): 1,446 to 2,728 s each on 16 vCPUs (AMD EPYC, Intel Xeon).", "HSE06 levels in VASP, 4 runs (102 atoms): 139 to 187 s each on 16 vCPUs (AMD EPYC, Intel Xeon).", "r²SCAN optical spectrum in VASP, 4 runs (102 atoms): 473 to 659 s each on 16 vCPUs (AMD EPYC, Intel Xeon)."]}